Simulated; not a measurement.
{"formula": "YNiGa6", "space_group": "P4/mmm", "property": "optical response and colour of a metal", "method": {"name": "r²SCAN", "program": "dft", "known_error": "In our tests on 21 metals, its reflectance near 633 nm missed the measured one by 4 percentage points in the median, but by 19 to 28 in copper, TiN and AuAl₂, and in an earlier test by 38 in VN."}, "notes": ["The spectrum is that of independent particles, without local fields or spin–orbit coupling. The free electrons' damping isn't calculated, but taken as 0.1 eV. The transitions between bands are smeared by 0.1 eV, and their lifetimes, which would smooth peaks and dips, are left out.", "A reflectance is a flat surface's at normal incidence, and the colour is that of its mirror reflection in daylight. They and ε are means over polarisations. The film is free-standing and has that mean ε, and the sunlight is AM1.5G. The sphere is far smaller than the wavelength, and a value for a range is a mean over photon energy. The dip is the lowest clear local minimum from 390 to 750 nm, and its place is only rough.", "The lowest plasmon is taken as the first energy at which ε₁ rises through zero with an ε₂ under 2, or under 5 if that zero is sharp. The strongest peak of energy loss can lie far higher. Over 8 eV ε₁ often grazes zero, so the plasmon can be many eV wide, and another zero could have counted. Its energy hasn't been tested against measurement."], "structure": {"cell": {"a": 4.159, "c": 7.967}, "sites": [["Y", "1a", 0, 0, 0], ["Ni", "1b", 0, 0, 0.5], ["Ga", "2h", 0.5, 0.5, 0.1486], ["Ga", "4i", 0, 0.5, 0.3362]], "relaxed_in": "r²SCAN", "starting_structure": "a calculated one from the Alexandria database"}, "values": {"unscreened_plasma_energy_of_free_electrons_eV": 5.16, "least_unscreened_plasma_energy_over_polarisations_eV": 3.92, "polarisation_of_plasmon_and_onset": "across c", "lowest_plasmon_eV": 14.64, "interband_onset_eV": null, "reflectance_percent": {"450 nm": 60, "550 nm": 61, "633 nm": 57, "650 nm": 58}, "permittivity_at_633_nm": {"ε1": 0.62, "ε2": 26}, "dip_in_reflectance": {"wavelength_nm": 630, "reflectance_percent": 57}, "interband_ε2": {"0.5 eV": 71, "0.75 eV": 51, "1 eV": 35, "1.25 eV": 32, "1.5 eV": 31, "2 eV": 26, "3 eV": 19, "5 eV": 8.4}, "colour_CIELAB": {"L*": 82, "a*": -2, "b*": 1, "C*": 2}, "sunlight_absorbed_by_an_opaque_piece_percent": 36, "daylight_through_a_10_nm_film_percent": 16, "width_of_hyperbolic_range_eV": 0.0, "absorption_of_a_small_sphere_in_water_um2_per_um3": {"400 to 700 nm": 11, "700 to 1350 nm": 4.4}, "mean_interband_ε2_from_800_to_2500_nm": 42}, "ground_state": {"method": "r²SCAN", "program": "dft", "energy_above_hull_meV_per_atom": 20, "magnetic_order": "none"}, "notes_on_the_results": {"notes": ["The free electrons' plasma energy is 5.16 eV (5.7 across c and 3.9 along c). The plasmon is given for light polarised across c, where the crystal conducts best. That polarisation's ε₁ first rises through zero at 1.91 eV, but with an ε₂ of 23 that is too damped to count as a plasmon. The lowest zero that is sharp, or has little loss, is the plasmon at 14.64 eV.", "For light polarised across c, the ε₂ of the transitions between bands is already over 1 at 0.3 eV, the lowest energy that is looked at, so no onset is given. A clear window, in which it stays under 1 just above the plasmon, is looked for only where the plasmon lies under 5 eV.", "At 633 nm, by axis, ε is 1.1 + 24i across c and −0.37 + 30i along c. Depending on the polarisation, it reflects 56% across c and 60% along c, a contrast of 5 points by the unrounded values.", "The absorption of a small sphere of it in water has no strong, clear peak between 0.5 and 5 eV, but rises to 55 μm² per μm³ by 5 eV. The sphere's plasmon needs ε₁ near −3.5 and a small ε₂.", "From 0.99 eV to 1.62 eV, ε₁ is negative for one polarisation and positive for another, and that is the widest of several such stretches. But to count as hyperbolic it has to be larger in size than ε₂ in both, and no such range is 0.05 eV wide. Within that stretch it comes nearest at 1.32 eV, where ε is −9.4 + 30i across c and 8.7 + 39i along c."]}, "run_times": {"this_property": ["r²SCAN single point with independent-particle optics (8 atoms, 432 k-points, 106 bands, k·p interpolation between the k-points): 82 s on 4 vCPUs (AMD EPYC)."]}}